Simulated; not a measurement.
{"formula": "C14H17N5OS2Zn", "space_group": "P-1", "property": "orbital make-up of the electronic states", "method": {"name": "r²SCAN+rVV10, with Löwdin's projections of the states", "program": "our DFT code", "known_error": "In our tests on 61 crystals, our DFT code and VASP agreed within 0.05 eV on a centre and 1 point on a share nine times in ten, but another choice of orbitals often changes a share by 10 to 60% of itself, and typically moves a centre by 0.1 eV, or by 0.3 for an early metal's d and 0.7 for a metal's p."}, "notes": ["Our DFT code projects the states on free atoms' orbitals, made orthogonal by Löwdin's method, and our own script averages over energy, so counts and shares are approximate.", "A shell's centre is the mean energy of the middle 80% of its filled states, over all its element's atoms, and its marks are the means around their 10% and 90% points. Its count includes its share of the bonds, so a formally empty shell has one too.", "In our tests against measurement (in arXiv:1505.05245 and arXiv:2007.11150), r²SCAN put the d states of Zn and Cd 1.6 to 3.2 eV too high.", "Energies are from the valence-band top, and states are counted down to −12 eV, or −17 for Zn 3d. A shell may have gaps between its marks, so its centre is a mean and needn't be a level. Weight in a distant band can pull a mark far out, and the centre too.", "The shares of the highest filled and the lowest empty state are means over any states that are degenerate with them. Those within 0.3 eV can differ, since a flatter band nearby can outweigh that state.", "The rest of the states lies in shells that aren't named, such as most elements' outer s, or in no orbital, as between the atoms. Most metals' empty p shells aren't projected on, so their neighbours' counts and shares take in part of that weight.", "The remaining notes are on the crystal's structure and ground state.", "In a crystal of molecules, the gap in r²SCAN+rVV10 was typically 35 to 45% narrower than by G₀W₀ in our tests."], "caution": "Some of these results are doubtful; see the notes after them.", "values": {"filled_shells": {"Zn 3d": {"electrons_per_atom": 9.9, "centre_eV": -4.98, "lower_mark_eV": -6.6, "upper_mark_eV": -3.2}, "C 2p": {"electrons_per_atom": 2.7, "centre_eV": -5.22, "lower_mark_eV": -9.3, "upper_mark_eV": -2.2}, "O 2p": {"electrons_per_atom": 4.5, "centre_eV": -3.61, "lower_mark_eV": -8.6, "upper_mark_eV": -0.6}, "N 2p": {"electrons_per_atom": 3.7, "centre_eV": -4.14, "lower_mark_eV": -8.4, "upper_mark_eV": -0.4}, "H 1s": {"electrons_per_atom": 0.7, "centre_eV": -5.65, "lower_mark_eV": -10.3, "upper_mark_eV": -2.2}, "S 3p": {"electrons_per_atom": 4.3, "centre_eV": -1.55, "lower_mark_eV": -5.3, "upper_mark_eV": -0.1}}, "shares_within_0.3_eV_of_the_valence_band_top_percent": {"S 3p": 62, "N 2p": 28, "C 2p": 3, "O 2p": 3, "H 1s": 2, "Zn 3d": 1, "the rest": 2}, "shares_within_0.3_eV_of_the_conduction_band_bottom_percent": {"C 2p": 57, "N 2p": 35, "H 1s": 2, "S 3p": 1, "the rest": 4}, "shares_of_the_highest_filled_state_percent": {"S 3p": 62, "N 2p": 30, "C 2p": 3, "H 1s": 2, "Zn 3d": 1, "O 2p": 1, "the rest": 2}, "shares_of_the_lowest_empty_state_percent": {"C 2p": 56, "N 2p": 37, "H 1s": 2, "the rest": 4}}, "structure": {"cell": {"a": 8.028, "b": 8.349, "c": 13.184, "alpha": 100.88, "beta": 103.4, "gamma": 99.57}, "sites": [["Zn", "2i", 0.1273, 0.1479, 0.2628], ["C", "2i", 0.0658, 0.2508, 0.038], ["C", "2i", 0.076, 0.4786, 0.1838], ["C", "2i", 0.1222, 0.5633, 0.8497], ["C", "2i", 0.1327, 0.7789, 0.9919], ["C", "2i", 0.1471, 0.8763, 0.4126], ["C", "2i", 0.1909, 0.3708, 0.4876], ["C", "2i", 0.2358, 0.0983, 0.8352], ["C", "2i", 0.2267, 0.7683, 0.466], ["C", "2i", 0.3376, 0.3816, 0.1752], ["C", "2i", 0.3818, 0.9411, 0.3444], ["C", "2i", 0.3895, 0.7454, 0.4547], ["C", "2i", 0.4242, 0.233, 0.1667], ["C", "2i", 0.4573, 0.0439, 0.2808], ["C", "2i", 0.469, 0.8329, 0.3924], ["O", "2i", 0.189, 0.6287, 0.9623], ["N", "2i", 0.1024, -0.0019, 0.7973], ["N", "2i", 0.1452, 0.328, 0.154], ["N", "2i", 0.1576, 0.3153, 0.3943], ["N", "2i", 0.223, 0.9611, 0.3536], ["N", "2i", 0.3616, 0.1272, 0.2309], ["H", "2i", 0.0175, 0.8938, 0.4164], ["H", "2i", 0.1045, 0.1319, 0.0178], ["H", "2i", 0.1175, 0.3334, -0.0084], ["H", "2i", 0.1248, 0.5742, 0.1444], ["H", "2i", 0.1239, 0.5263, 0.2707], ["H", "2i", 0.1734, 0.4516, 0.8299], ["H", "2i", 0.17, 0.6551, 0.8073], ["H", "2i", 0.1889, 0.8726, 0.9538], ["H", "2i", 0.1612, 0.7023, 0.514], ["H", "2i", 0.1848, 0.8239, 0.0789], ["H", "2i", 0.3698, 0.4566, 0.1196], ["H", "2i", 0.3896, 0.1606, 0.0833], ["H", "2i", 0.388, 0.4603, 0.2568], ["H", "2i", 0.4052, 0.1834, 0.6197], ["H", "2i", 0.4537, 0.6604, 0.4942], ["H", "2i", 0.4069, 0.9511, 0.7208], ["H", "2i", 0.433, 0.7245, 0.8074], ["S", "2i", 0.2356, 0.4495, 0.6147], ["S", "2i", 0.4207, 0.2298, 0.8896]], "relaxed_in": "r²SCAN+rVV10", "starting_structure": "a measured one from the Crystallography Open Database"}, "ground_state": {"method": "r²SCAN+rVV10", "program": "our DFT code", "energy_above_hull_meV_per_atom": 232, "magnetic_order": "none"}, "notes_on_the_results": {"notes": ["What a shell has below the lowest energy that is counted, as in the 2s bands of N, O and F, is left out, so its count can be short. That limit may run through a band here, so the marks and centres of H 1s may depend on it.", "The remaining notes are on the crystal's structure and ground state.", "Its volume ends 7% smaller than in the measured structure from which it began. The calculation leaves out thermal and zero-point expansion."]}, "run_times": {"this_property": ["Our DFT code, r²SCAN+rVV10 single point with density of states (80 atoms, 48 k-points, 280-point k-mesh for the density of states): 6.5 min on 16 vCPUs (Intel Xeon)."]}}